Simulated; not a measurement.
{"film": "TaN", "face": "ε-TaN(10-11)", "precursor": "Ta(CH3)3Cl2", "co_reactants": ["H2", "NH3"], "about": "A calculated cycle of thermal atomic layer deposition (ALD), in growth on one face of the film itself, so it says nothing of nucleation on another material. Its values are calculated, and use a measurement only where they say so. The precursor and the process may never have been tried, and volatility wasn't calculated. * marks an adsorbed species, (g) a gas and (s) a solid. Formulas show which atoms are joined, and no multiple bonds.", "caveat": "In rev-vdW-DF2's tests of this slab with Cl, CO and an adatom, a finer k-mesh than the energies' moved an energy of adsorption by up to 0.02 eV (0.7%), a wider cell (where the site was the same) by 0.006 eV (0.3%), and more held layers by 0.03 eV (1.1%), where the percentages are of those energies' mean size. Vibrations are taken on a rigid slab, so by the reduced mass the stretch of a bond to one of its N, other than H's, can be a quarter or more too low. The film is taken to be this form of the crystal, though it may grow in another, or be amorphous.", "series": ["Thermal ALD on ε-TaN(10-11) with H2 and then NH3, in which the metal's precursor changes", "Thermal ALD on ε-TaN(10-11) from Ta(CH3)3Cl2, in which the co-reactant changes", "Thermal ALD from Ta(CH3)3Cl2 and H2 and then NH3, in which the film or its face changes"], "conditions": "Ta(CH3)3Cl2 at 10 Pa for 2 s, then H2 at 100 Pa for 10 s, then NH3 at 100 Pa for 10 s, each followed by 5 s in vacuum.", "method": {"slab": "The slab was cut from the crystal at rev-vdW-DF2's lattice (a = 5.210, c = 2.913 Å), and is 9.2 Å thick, with its lowest 58% of atoms held and N outermost. In rev-vdW-DF2 it had the lowest surface energy of 12 endings with the film's own formula, of 4 low-index faces that aren't polar, each in its smallest cell.", "dft": "Plane-wave PAW DFT in our DFT code. Each adsorbed fragment and each step was calculated alone on a slab about 11 to 14 Å wide. Learned potentials proposed poses and paths, and rev-vdW-DF2 gave the structures and the adsorbates' harmonic vibrations. r²SCAN+rVV10, optB88-vdW and RPBE are single points on those. optB88-vdW is close kin to rev-vdW-DF2, so their agreement shows little. RPBE has no dispersion, and can leave a molecule unbound on those structures, which acts as a false barrier to its landing, so its kinetics means little for bulky precursors.", "network": "The steps were listed by rule: the loss of each ligand, the scissions of small fragments, chosen transfers of H and of ligands, and the ways to volatile products. A step outside that list may be faster. A metal complex or silane that any of our cycles doses is taken only in the pose in which it lands, even where a step makes it on the face. Some have a form that is lower by 0.2 to about 2 eV, so such a step can be far too slow. No step here joins C* to C2*, which can matter. On a nitride the metal can also take one NH3, or a fragment of it, which may have fewer H as ligands leave. It keeps that while its other ligands leave in one assumed order. The metal and its N then join a nitride as at a kink, bare or with one adsorbed O, or in the further run with one halogen, and nitrides can grow in every run. No N bridges two adsorbed metal atoms, and the slab's own N can be bonded to, but leaves only by way of the solid. An amine or a hydrazine gives the metal N only by breaking on the face. For crowding, species with only N, H and the metal count as a co-reactant's, whichever reactant brought their N.", "rates": "Harmonic transition-state theory, on the adsorbates' own modes less a saddle's lowest, with those under 50 cm⁻¹ raised to that, and ideal gases with their full entropy. There's no tunnelling, and equivalent paths count once. Diffusion and a molecule's landing in its adsorbed state are assumed to have no barrier. An atom joins or leaves a solid, with no barrier, as a bare adatom. On a flat face a lone one usually lies well above the solid, so the last ligand may leave more easily at a real step or island. A metal atom can also do so with one of the face's O, as at a kink, and in a further run with one halogen. Either can give etching, which may or may not be real. Where DFT's layers of a compound film's own elements, or of Al or Zn, gather into islands, atoms also pass straight between those and the solids, which can speed etching as well as growth, though a step's values are a lone adatom's. Other atoms first have to leave theirs.", "simulation": "Our own mean-field rate equations, with 15 sites a nm² and nothing fitted to measurements, ran from the clean face for up to 100 cycles. Residues can go on building up for thousands, so even a growth that isn't marked as still changing may later fall, or stop. By-products never return, one with a metal, Si or B but no C or H leaves no faster than its vapour pressure in that functional allows (where it isn't also a reactant, and the calculated solids and 100 Pa of O2 can make it up; RPBE's is often many powers of ten above the others', and can give false etching), and the face keeps its structure. In a cycle, residues stay on top and block the face, and a solid that their chemical potentials favour is only noted. The precursor was also run by itself, on the steps that all its cycles on this face share, and once more with its metal's carbides, nitrides, oxides and phosphides free to grow and one atomic layer of the film within reach. Any carbon of its own can also become graphite, with no barrier, in a third such run, and in no other. In those three its own O, and its N except on a nitride, are crowded as its other fragments are. No other solid has a surface of its own, so the model can miss the growth of an oxide that ends a real window. The cycles ended sooner only where they repeated exactly, or were very slow to integrate. Any others are marked as still changing if their deposit varied by over 5% plus 0.005 atoms a nm² in the last 30, unless they swing. A swing's mean can depend on the time steps. The metal and each calculated compound of the film's two elements can grow, with no barrier to nucleation or to mixing, though a bare metal atom reaches a compound only through its pure solid, and one atomic layer of the earlier film can react in each cycle, or in the whole of a reactant's run by itself. Many windows rest on that depth. Bare foreign adatoms that are under 1e-20 a site name no solid, unless the face also holds islands of them, or bare carbon chains.", "crowding": "A fragment's binding weakens as in DFT's layers of it, or of one with the same two or more atoms other than H, and steeply beyond the densest, which a small cell can make too sharp for a large ligand. Any other, and NH3, is raised by the layer's spreading pressure times its van der Waals footprint, and if it's volatile by at most its binding. Any attraction in DFT's layers is left out, unless single atoms gather into islands. A gas with a calculated vapour pressure counts as volatile above 1e-4 Pa, a sharp switch that can itself start or stop the growth. Only this cycle's own layers lend their curves, so another cycle on this face may crowd the same fragment differently. A molecule that may lie on top of the layer takes almost no room, so one that evaporates slowly can pile up past a layer. A metal complex's saddle is raised as its reactants are, and any other by the mean of its two sides. There are no hydrogen bonds between unlike species, so NH3 and H2O are hindered too much. In 5678 of our rev-vdW-DF2 calculations of a fragment or a saddle in a layer of another, made after this rule was chosen, the mean rise was 0.52 eV, and 0.80 eV by this rule, whose mean error was 0.50 eV (77% of the rises' mean size). 40% of those layers were of O, CO, Cl or F, and 75% on pure metals. A full layer can jam, since a step's products need their whole size in it, which can give a false lack of growth. Growth can be very sensitive to those sizes: making one residue 7% smaller cut one cycle's a hundredfold, and giving fragments that differ only in H their own sizes, in place of one, moved some onsets by over 200 K, in several functionals alike. The model also assumes that H crowds only H, that bare metal atoms crowd only each other, that a co-reactant's own O, N, halogen, Si, B, Al or Zn species crowd only each other (but for O beside a halide or oxide precursor), and that all the rest crowd each other. In DFT's layers those groups do crowd each other. The assumption stands in for a real layer's defects and for reactions on top of it, so the groups' amounts can add up to more than a real face holds. One further run has a single group."}, "checks_against_measurements": ["This model missed our pass mark against published processes (70% of each outcome right, and temperatures within 50 K, better than guessing their median and 75% in order). So did an earlier version, whose cases guided its changes. It ran at its own doses, on flat faces, and is fitted to no case, but wasn't built blind to any. Growth counted, self-limited or not, at any temperature that the paper tried, unless one foreign solid stayed favoured. The figures are rev-vdW-DF2's. Its new cases are too few for a pass. Of 6 processes that grew the metal, it grew it in 3, but all of those are just old cases with one more dose. In 6 that grew an oxide or a nitride, it grew no metal, but nothing else either. For 7 precursors, its temperatures of decomposition were a mean 219 K from the published ones (42% of the absolute temperature; +162 K with its sign), or 120 K (23%; +40 K) if their carbon can become graphite, against 85 K for guessing their median. Many of the published ones are only upper bounds, and one is disputed. On the old cases, which are no test of the changes, it grew the metal in 19 of the 24 that did (RPBE in 4, and rev-vdW-DF2 in 2 if every adsorbate crowds every other), and wrongly in 3 of the 11 that didn't. It was off by 78 K (16%; +58 K) in 18 lowest reported temperatures of growth, against 47 K for guessing, and by 267 K (50%; +255 K) in 8 of decomposition, or 126 K (24%; +37 K) with graphite, against 86 K. Temperatures outside 50 to 650 °C count as those ends, and without graphite 9 of the 15 precursors didn't decompose below 650 °C. Most of the processes that grew the metal burn the ligands of Ru, Rh or Ir, and none confirms the model's growth from a chloride, or of a silicide or an aluminide.", "The model also missed our pass mark on published processes for Co, Cu, Ni, Pt, W and four nitrides, with no silicide or aluminide among them. They were listed beforehand, but the model was then changed after runs on closely related cycles, and a few weren't calculated. In rev-vdW-DF2 it grew the metal in 13 of 15 that did (7 if every adsorbate crowds every other, and 4 in RPBE), though two of those were only a Cu precursor's own decomposition. The count stayed at 13 until more of nitrogen's steps were added, which made it 14, but that came after these results had been seen, so the gain is no test. It grew the metal in just 2 of 12 more that had been set aside as poorer tests. It grew a conducting nitride in 2 of 10 that did, and only from 450 °C. Of 28 that gave an oxide, another nitride or nothing, it wrongly grew the conductor in 11 (4 with that crowding), and nothing in 14. With O₂ or O₃ as the only co-reactant, all 12 processes of Co, Cu, Ni and W really gave oxides, but it gave the metal in 7. It was off by a mean 122 K (23% of the absolute temperature; +89 K with its sign) in 11 lowest reported temperatures of growth, most of all on the nitrides, against 79 K for guessing their median. In 11 temperatures of decomposition, many only bounds and none on Cu or Ni, it was off by 264 K (51%; +264 K), or 135 K (26%; +84 K) with graphite, against 66 K. Those figures count as 650 °C the 2 that didn't grow below that, and the 7 that didn't decompose (1 with graphite).", "Against the tabulated enthalpies of 26 whole reactions of 12 precursors (halides, carbonyls and RuO₄), for each molecule of precursor, the mean absolute error was 1.57 eV (47% of the mean size) in rev-vdW-DF2, 1.59 (47%) in r²SCAN+rVV10, 1.94 (57%) in optB88-vdW and 1.76 (52%) in RPBE. Every one was too far uphill in every method, so the methods' spread doesn't show this error. VASP repeated three of them in all but RPBE, and was a further 0.05 to 0.36 eV uphill (2% to 13% of the error). In rev-vdW-DF2, 93 differences between them of over 0.3 eV (5.1 on average) were 15% off, and 95% had the right sign. So rev-vdW-DF2 missed our pass mark (0.5 eV and 15%). For 3 that burn two precursors' ligands, the mean absolute error was 5.53 eV (8.9% of the mean size) in rev-vdW-DF2, 4.46 (7.1%) in r²SCAN+rVV10, 5.67 (9.1%) in optB88-vdW and 4.88 (7.8%) in RPBE. So rev-vdW-DF2 missed our pass mark (the same).", "Against 15 barriers of small molecules on Ru, Rh, Ir and NiAl, derived from measurements (three are those of functionals that match molecular beams, one of them RPBE), the mean absolute error was 0.41 eV (46% of the mean size) in rev-vdW-DF2, 0.50 (55%) in r²SCAN+rVV10, 0.35 (39%) in optB88-vdW and 0.16 (18%) in RPBE. On average rev-vdW-DF2 put the 7 from the gas 0.56 eV (77%) too low, the 5 splittings on the surface 0.29 eV (31%) too low and the 3 recombinations 0.28 eV (22%) too high. In rev-vdW-DF2, 29 differences between them of over 0.2 eV (0.87 on average) were 58% off, and 86% had the right sign. So rev-vdW-DF2 missed our pass mark (0.2 eV and 25%, with differences under 50% off and 85% right in sign). RPBE met it. Trends between faces are barely tested. No measured case had a halogen, a precursor or a large ligand, or was on Mo or a silicide.", "Against 9 binding energies of H, O and small molecules on Ru, Rh and Ir, derived from measurements, the mean absolute error was 0.33 eV (29% of the mean size) in rev-vdW-DF2, 0.49 (43%) in r²SCAN+rVV10, 0.33 (29%) in optB88-vdW and 0.29 (25%) in RPBE. In rev-vdW-DF2, all of them were too strong. RPBE's error is mostly that of NH₃ and two alkanes, which it binds too weakly or not at all. In rev-vdW-DF2, 7 differences between them of over 0.2 eV (0.61 on average) were 25% off, and 100% had the right sign. So rev-vdW-DF2 missed our pass mark (0.2 eV and 25%, with differences under 50% off and 85% right in sign). Trends between faces are barely tested. No measured case had a halogen, a precursor or a large ligand, or was on Mo or a compound."], "this_network": {"fragments": 80, "steps": {"with a saddle": 144, "with no saddle on their lowest proposed path": 5, "with an estimated top": 16, "dropped, since a fragment of theirs falls apart by itself": 4}, "layers": 13}, "how_steps_are_given": "Each functional's list is the reaction energy and the barrier (electronic, in eV), and log10 of the rate constant per second at 200, 300 and 400 °C. All are for the bare face, and count from reactants that lie apart, so crowding changes them. A rate is the constant times each reactant's coverage, and a landing's is for one site at its dose's pressure. The bonds and the prefactor are rev-vdW-DF2's, and the prefactor goes with the electronic barrier at 300 °C. The lists of fastest steps rank only scissions, chosen transfers and desorption, and not additions or most other reverse steps, which may be faster.", "cycle": {"simulation": "rev-vdW-DF2's at 375 °C", "outcome": "self-limited growth; a dose converts or removes nearly all of the main solid within reach, so the amounts may depend on that assumed depth", "its last cycle's balance for each Ta atom, to two figures, without traces but with side reactions, which an endless supply of gas can make huge": "Ta(CH3)3Cl2(g) + 320 NH3(g) → 0.011 Ta4N5(s) + 0.17 Ta5N6(s) + 0.092 TaN(s) + 0.045 C2H4(g) + 0.77 C2H2(g) + 470 H2(g) + 160 N2(g) + 1.4 CH4(g) + 2 HCl(g)", "doubt": "For its gases to leave at 375 °C, the model's crowding has to weaken their binding: HCl's by at least 1.3 eV and C2H2's by at least 1.3 eV. On a real face they may stay, or react in another way.", "route": "One closed route along that cycle's net flows, for one unit of Ta5N6. Others run beside it, so its net reaction needn't be the balance.", "net": {"reaction": "5 Ta(CH3)3Cl2(g) + 7/2 H2(g) + 6 NH3(g) → Ta5N6(s) + 15 CH4(g) + 10 HCl(g)", "electronic energy, and free energy at 200, 300 and 400 °C with each gas at 1 bar, in eV": {"rev-vdW-DF2": [-13.37, -18.41, -19.33, -20.21], "r²SCAN+rVV10": [-13.04, -18.08, -18.99, -19.88], "optB88-vdW": [-12.67, -17.71, -18.63, -19.51], "RPBE": [-10.71, -15.75, -16.67, -17.55]}, "agreement": "The functionals agree on the sign at 300 °C, where they differ by up to 2.66 eV, or 14% of its mean size."}, "doses": [{"dose": "Ta(CH3)3Cl2", "sum": "5 Ta(CH3)3Cl2(g) + 5 N* → 5 TaN(s) + 35/2 H2(g) + 10 HCl(g) + 15/2 C2*", "steps": [{"step": "Ta(CH3)3Cl2(g) → Ta(CH3)3Cl2*", "times": "5", "rev-vdW-DF2": [-3.46, 0.0, 3.7, 3.6, 3.6], "r²SCAN+rVV10": [-3.8, 0.0, 3.7, 3.6, 3.6], "optB88-vdW": [-3.51, 0.0, 3.7, 3.6, 3.6], "RPBE": [-1.54, 0.0, 3.7, 3.6, 3.6]}, {"step": "Ta(CH3)3Cl2* → Ta(CH3)2Cl2* + CH3*", "times": "5", "note": "In DFT further bonds parted beyond its top.", "rev-vdW-DF2": [-1.11, 0.09, 12.2, 12.4, 12.5], "r²SCAN+rVV10": [-1.2, 0.03, 12.8, 12.8, 12.9], "optB88-vdW": [-1.08, 0.02, 12.9, 12.9, 12.9], "RPBE": [-1.01, 0.0, 13.0, 13.1, 13.1], "bonds_at_the_saddle": "Ta–C 2.99 Å", "log10_prefactor": 13.1}, {"step": "Ta(CH3)2Cl2* → Ta(CH3)Cl2* + CH3*", "times": "5", "rev-vdW-DF2": [-0.59, 0.33, 10.8, 11.4, 11.8], "r²SCAN+rVV10": [-0.65, 0.33, 10.8, 11.4, 11.8], "optB88-vdW": [-0.69, 0.25, 11.7, 12.1, 12.4], "RPBE": [-0.92, 0.17, 12.5, 12.8, 13.0], "bonds_at_the_saddle": "Ta–C 3.09 Å", "log10_prefactor": 14.3}, {"step": "Ta(CH3)Cl2* + N* → Ta(CH3)NCl2*", "times": "5", "rev-vdW-DF2": [-0.78, 0.38, 7.6, 8.4, 8.9], "r²SCAN+rVV10": [-0.8, 0.48, 6.5, 7.5, 8.1], "optB88-vdW": [-0.77, 0.42, 7.2, 8.0, 8.6], "RPBE": [-0.75, 0.47, 6.7, 7.6, 8.2], "bonds_at_the_saddle": "Ta–N 3.41 Å", "log10_prefactor": 11.7}, {"step": "Ta(CH3)NCl2* → TaNCl2* + CH3*", "times": "5", "rev-vdW-DF2": [-0.52, 0.49, 7.5, 8.4, 9.0], "r²SCAN+rVV10": [-0.59, 0.59, 6.4, 7.5, 8.2], "optB88-vdW": [-0.55, 0.56, 6.8, 7.8, 8.5], "RPBE": [-0.6, 0.69, 5.4, 6.7, 7.5], "bonds_at_the_saddle": "Ta–C 3.19 Å", "log10_prefactor": 12.7}, {"step": "TaNCl2* → TaNCl* + Cl*", "times": "5", "note": "Its lowest proposed path had no saddle. Any further barrier is the height of a pose on that path over the lowest one.", "rev-vdW-DF2": [-0.12, 9.0, 9.6, 10.1], "r²SCAN+rVV10": [-0.09, 0.42, 8.2, 9.0, 9.5], "optB88-vdW": [-0.06, 0.39, 8.5, 9.2, 9.7], "RPBE": [-0.1, 0.43, 8.1, 8.9, 9.5], "log10_prefactor": 12.7}, {"step": "TaNCl* → TaN* + Cl*", "times": "5", "rev-vdW-DF2": [0.15, 0.54, 6.5, 7.5, 8.2], "r²SCAN+rVV10": [0.17, 0.54, 6.5, 7.5, 8.2], "optB88-vdW": [0.07, 0.46, 7.4, 8.3, 8.9], "RPBE": [0.31, 0.61, 5.7, 6.9, 7.7], "bonds_at_the_saddle": "Ta–Cl 3.21 Å", "log10_prefactor": 12.3}, {"step": "TaN* → TaN(s), as at a kink, with no saddle by assumption", "times": "5", "reaction_energy_eV": {"rev-vdW-DF2": -1.39, "r²SCAN+rVV10": -1.53, "optB88-vdW": -1.29, "RPBE": -1.14}}, {"step": "CH3* → CH2* + H*", "times": "15", "rev-vdW-DF2": [-0.65, 0.55, 7.3, 8.1, 8.7], "r²SCAN+rVV10": [-0.64, 0.57, 7.0, 7.9, 8.5], "optB88-vdW": [-0.59, 0.62, 6.5, 7.5, 8.2], "RPBE": [-0.4, 0.72, 5.5, 6.6, 7.4], "bonds_at_the_saddle": "C–H 1.47 Å", "log10_prefactor": 12.9}, {"step": "CH2* → CH* + H*", "times": "15/2", "rev-vdW-DF2": [-0.75, 0.37, 9.6, 10.2, 10.6], "r²SCAN+rVV10": [-0.84, 0.37, 9.6, 10.2, 10.6], "optB88-vdW": [-0.77, 0.36, 9.7, 10.3, 10.7], "RPBE": [-0.71, 0.38, 9.5, 10.1, 10.6], "bonds_at_the_saddle": "C–H 1.66 Å", "log10_prefactor": 13.5}, {"step": "CH2* + CH* → CH2CH*", "times": "15/2", "rev-vdW-DF2": [0.55, 1.72, -5.7, -2.4, -0.1], "r²SCAN+rVV10": [0.57, 1.85, -7.1, -3.6, -1.1], "optB88-vdW": [0.64, 1.67, -5.2, -2.0, 0.2], "RPBE": [0.74, 1.65, -4.9, -1.8, 0.4], "bonds_at_the_saddle": "C–C 2.55 Å", "log10_prefactor": 12.7}, {"step": "CH2CH* → C2H2* + H*", "times": "15/2", "rev-vdW-DF2": [-0.9, 0.38, 9.9, 10.6, 11.0], "r²SCAN+rVV10": [-0.91, 0.44, 9.3, 10.0, 10.6], "optB88-vdW": [-0.94, 0.33, 10.5, 11.0, 11.4], "RPBE": [-0.94, 0.32, 10.6, 11.1, 11.5], "bonds_at_the_saddle": "C–H 1.74 Å", "log10_prefactor": 13.9}, {"step": "C2H2* → CHC* + H*", "times": "15/2", "rev-vdW-DF2": [0.04, 1.29, 1.2, 3.3, 4.9], "r²SCAN+rVV10": [0.06, 1.4, 0.0, 2.4, 4.0], "optB88-vdW": [0.06, 1.29, 1.2, 3.3, 4.9], "RPBE": [0.17, 1.41, -0.1, 2.3, 4.0], "bonds_at_the_saddle": "C–H 1.88 Å", "log10_prefactor": 14.7}, {"step": "CHC* → C2* + H*", "times": "15/2", "rev-vdW-DF2": [-0.42, 0.94, 4.3, 5.9, 7.0], "r²SCAN+rVV10": [-0.46, 0.95, 4.2, 5.8, 6.9], "optB88-vdW": [-0.46, 0.91, 4.6, 6.1, 7.2], "RPBE": [0.98, 3.8, 5.5, 6.7], "bonds_at_the_saddle": "C–H 1.67 Å", "log10_prefactor": 14.1}, {"step": "Cl* + H* → HCl(g)", "times": "10", "note": "No minimum was found for HCl*, whose pieces stand for it.", "rev-vdW-DF2": [3.45, 3.45, -20.7, -14.4, -10.0], "r²SCAN+rVV10": [3.73, 3.73, -23.7, -16.8, -12.0], "optB88-vdW": [3.53, 3.53, -21.5, -15.0, -10.5], "RPBE": [2.86, 2.86, -14.4, -9.2, -5.5], "log10_prefactor": 16.0}, {"step": "2 H* → H2(g)", "times": "35/2", "note": "No minimum was found for H2*, whose pieces stand for it.", "rev-vdW-DF2": [1.92, 1.92, -4.5, -1.0, 1.4], "r²SCAN+rVV10": [2.09, 2.09, -6.3, -2.5, 0.2], "optB88-vdW": [1.9, 1.9, -4.3, -0.9, 1.6], "RPBE": [1.61, 1.61, -1.2, 1.7, 3.8], "log10_prefactor": 15.9}]}, {"dose": "H2", "sum": "30 H2(g) + 15/2 C2* → 15 CH4(g)", "steps": [{"step": "H2(g) → 2 H*", "times": "30", "note": "No minimum was found for H2*, whose pieces stand for it.", "rev-vdW-DF2": [-1.92, 0.0, 5.8, 5.7, 5.7], "r²SCAN+rVV10": [-2.09, 0.0, 5.8, 5.7, 5.7], "optB88-vdW": [-1.9, 0.0, 5.8, 5.7, 5.7], "RPBE": [-1.61, 0.0, 5.8, 5.7, 5.7]}, {"step": "C2* + H* → CHC*", "times": "15/2", "rev-vdW-DF2": [0.42, 1.36, -0.8, 1.7, 3.4], "r²SCAN+rVV10": [0.46, 1.41, -1.4, 1.2, 3.0], "optB88-vdW": [0.46, 1.37, -0.9, 1.6, 3.3], "RPBE": [1.34, -0.6, 1.8, 3.6], "bonds_at_the_saddle": "C–H 1.67 Å", "log10_prefactor": 13.6}, {"step": "CHC* + H* → CH2C*", "times": "15/2", "rev-vdW-DF2": [0.48, 1.1, 1.6, 3.6, 5.1], "r²SCAN+rVV10": [0.58, 1.14, 1.1, 3.2, 4.7], "optB88-vdW": [0.41, 1.08, 1.7, 3.7, 5.2], "RPBE": [0.18, 1.08, 1.7, 3.8, 5.2], "bonds_at_the_saddle": "C–H 1.67 Å", "log10_prefactor": 13.3}, {"step": "CH2C* + H* → CH3C*", "times": "15/2", "rev-vdW-DF2": [0.41, 1.23, 0.2, 2.5, 4.1], "r²SCAN+rVV10": [0.38, 1.28, -0.2, 2.1, 3.8], "optB88-vdW": [0.4, 1.18, 0.8, 3.0, 4.5], "RPBE": [0.26, 1.22, 0.4, 2.6, 4.2], "bonds_at_the_saddle": "C–H 2.89 Å", "log10_prefactor": 13.3}, {"step": "CH3C* + H* → CH3CH*", "times": "15/2", "rev-vdW-DF2": [0.69, 1.1, 1.3, 3.3, 4.8], "r²SCAN+rVV10": [0.73, 1.18, 0.5, 2.7, 4.2], "optB88-vdW": [0.72, 1.12, 1.2, 3.2, 4.7], "RPBE": [0.72, 1.13, 1.1, 3.1, 4.6], "bonds_at_the_saddle": "C–H 1.62 Å", "log10_prefactor": 13.0}, {"step": "CH3CH* → CH3* + CH*", "times": "15/2", "rev-vdW-DF2": [-0.61, 0.6, 7.2, 8.2, 9.0], "r²SCAN+rVV10": [-0.76, 0.64, 6.8, 8.0, 8.7], "optB88-vdW": [-0.71, 0.58, 7.4, 8.4, 9.1], "RPBE": [-0.72, 0.59, 7.3, 8.4, 9.1], "bonds_at_the_saddle": "C–C 2.04 Å", "log10_prefactor": 13.5}, {"step": "CH* + H* → CH2*", "times": "15/2", "rev-vdW-DF2": [0.75, 1.12, 1.4, 3.5, 4.9], "r²SCAN+rVV10": [0.84, 1.21, 0.4, 2.7, 4.2], "optB88-vdW": [0.77, 1.13, 1.2, 3.4, 4.8], "RPBE": [0.71, 1.09, 1.7, 3.7, 5.1], "bonds_at_the_saddle": "C–H 1.66 Å", "log10_prefactor": 13.3}, {"step": "CH2* + H* → CH3*", "times": "15/2", "rev-vdW-DF2": [0.65, 1.2, 0.2, 2.4, 4.0], "r²SCAN+rVV10": [0.64, 1.21, 0.0, 2.3, 3.9], "optB88-vdW": [0.59, 1.21, 0.1, 2.4, 4.0], "RPBE": [0.4, 1.12, 1.0, 3.1, 4.6], "bonds_at_the_saddle": "C–H 1.47 Å", "log10_prefactor": 13.0}, {"step": "CH3* + H* → CH4*", "times": "15", "rev-vdW-DF2": [0.82, 1.14, 0.9, 3.0, 4.5], "r²SCAN+rVV10": [0.89, 1.2, 0.2, 2.5, 4.0], "optB88-vdW": [0.85, 1.21, 0.1, 2.4, 4.0], "RPBE": [0.73, 1.13, 1.0, 3.1, 4.6], "bonds_at_the_saddle": "C–H 1.44 Å", "log10_prefactor": 13.0}, {"step": "CH4* → CH4(g)", "times": "15", "rev-vdW-DF2": [0.44, 0.44, 10.2, 10.8, 11.2], "r²SCAN+rVV10": [0.54, 0.54, 9.0, 9.9, 10.4], "optB88-vdW": [0.46, 0.46, 9.9, 10.6, 11.1], "RPBE": [0.02, 0.02, 13.0, 13.1, 13.1], "log10_prefactor": 14.6}]}, {"dose": "NH3", "sum": "5 TaN(s) + 6 NH3(g) → Ta5N6(s) + 9 H2(g) + 5 N*", "steps": [{"step": "NH3(g) → NH3*", "times": "6", "rev-vdW-DF2": [-1.69, 0.0, 5.3, 5.2, 5.2], "r²SCAN+rVV10": [-1.84, 0.0, 5.3, 5.2, 5.2], "optB88-vdW": [-1.72, 0.0, 5.3, 5.2, 5.2], "RPBE": [-1.22, 0.0, 5.3, 5.2, 5.2]}, {"step": "NH3* → NH2* + H*", "times": "6", "rev-vdW-DF2": [-1.23, 0.82, 5.1, 6.3, 7.1], "r²SCAN+rVV10": [-1.3, 0.83, 4.9, 6.1, 7.0], "optB88-vdW": [-1.26, 0.85, 4.7, 6.0, 6.9], "RPBE": [-1.04, 0.94, 3.7, 5.2, 6.2], "bonds_at_the_saddle": "N–H 1.40 Å", "log10_prefactor": 13.4}, {"step": "NH2* → NH* + H*", "times": "6", "rev-vdW-DF2": [-0.64, 1.0, 4.3, 5.8, 6.9], "r²SCAN+rVV10": [-0.66, 1.03, 3.9, 5.5, 6.7], "optB88-vdW": [-0.66, 1.06, 3.6, 5.3, 6.5], "RPBE": [-0.55, 1.1, 3.2, 4.9, 6.2], "bonds_at_the_saddle": "N–H 1.44 Å", "log10_prefactor": 14.6}, {"step": "NH* → H* + N*", "times": "6", "rev-vdW-DF2": [-0.04, 1.58, -2.6, 0.1, 2.0], "r²SCAN+rVV10": [-0.03, 1.64, -3.1, -0.3, 1.6], "optB88-vdW": [-0.07, 1.62, -3.0, -0.2, 1.8], "RPBE": [-0.02, 1.62, -2.9, -0.2, 1.8], "bonds_at_the_saddle": "N–H 1.46 Å", "log10_prefactor": 14.1}, {"step": "5 TaN(s) + N* → Ta5N6(s)", "reaction_energy_eV": {"rev-vdW-DF2": 0.7, "r²SCAN+rVV10": 0.81, "optB88-vdW": 0.7, "RPBE": 0.83}}, {"step": "2 H* → H2(g)", "times": "9", "values": "as above"}]}]}, "competing_reactions": {"fastest_steps_of_each_reactant_and_ligand": {"Ta(CH3)3Cl2*": [{"step": "Ta(CH3)3Cl2* → Ta(CH3)3Cl* + Cl*, with no saddle by assumption", "note": "Many starts of Ta(CH3)3Cl2* fell apart as they relaxed on the learned potential PET-MAD, so the simulation lets it split and rejoin with no saddle, beside any path that has one. DFT didn't test that.", "reaction_energy_eV": {"rev-vdW-DF2": -1.34, "r²SCAN+rVV10": -1.46, "optB88-vdW": -1.36, "RPBE": -1.46}}, {"step": "Ta(CH3)3Cl2* → Ta(CH3)2Cl2* + CH3*", "values": "as above"}, {"step": "Ta(CH3)3Cl2* → Ta(CH3)3Cl* + Cl*", "rev-vdW-DF2": [-1.34, 0.24, 10.4, 10.8, 11.1], "r²SCAN+rVV10": [-1.46, 0.23, 10.5, 10.9, 11.2], "optB88-vdW": [-1.36, 0.21, 10.7, 11.1, 11.4], "RPBE": [-1.46, 0.2, 10.8, 11.2, 11.4], "bonds_at_the_saddle": "Ta–Cl 2.92 Å", "log10_prefactor": 13.0}, {"step": "Ta(CH3)3Cl2* → Ta(CH3)3Cl2(g)", "rev-vdW-DF2": [3.46, 3.46, -15.9, -9.6, -5.3], "r²SCAN+rVV10": [3.8, 3.8, -19.5, -12.6, -7.7], "optB88-vdW": [3.51, 3.51, -16.5, -10.1, -5.6], "RPBE": [1.54, 1.54, 4.5, 7.2, 9.1], "log10_prefactor": 20.8}], "NH3*": [{"step": "NH3* + N* → NH2* + NH*", "rev-vdW-DF2": [-1.19, 0.25, 10.9, 11.1, 11.2], "r²SCAN+rVV10": [-1.27, 0.26, 10.7, 11.0, 11.1], "optB88-vdW": [-1.19, 0.29, 10.4, 10.7, 10.9], "RPBE": [-1.02, 0.39, 9.4, 9.8, 10.2], "bonds_at_the_saddle": "N–H 1.34 Å, N–H 1.34 Å", "log10_prefactor": 13.2}, {"step": "NH3* + NH* → 2 NH2*", "rev-vdW-DF2": [-0.59, 0.72, 5.4, 6.5, 7.2], "r²SCAN+rVV10": [-0.64, 0.74, 5.2, 6.3, 7.1], "optB88-vdW": [-0.6, 0.77, 4.8, 6.0, 6.9], "RPBE": [-0.49, 0.88, 3.7, 5.1, 6.1], "bonds_at_the_saddle": "N–H 1.34 Å, H–N 1.35 Å", "log10_prefactor": 12.8}, {"step": "NH3* → NH2* + H*", "values": "as above"}, {"step": "NH3* → NH3(g)", "rev-vdW-DF2": [1.69, 1.69, -1.3, 1.6, 3.6], "r²SCAN+rVV10": [1.84, 1.84, -3.0, 0.2, 2.5], "optB88-vdW": [1.72, 1.72, -1.6, 1.3, 3.4], "RPBE": [1.22, 1.22, 3.7, 5.7, 7.1], "log10_prefactor": 16.4}], "CH3*": [{"step": "CH3* → CH2* + H*", "values": "as above"}, {"step": "CH3* → CH3(g)", "rev-vdW-DF2": [2.75, 2.75, -12.4, -7.5, -4.1], "r²SCAN+rVV10": [2.74, 2.74, -12.2, -7.4, -4.0], "optB88-vdW": [2.77, 2.77, -12.6, -7.7, -4.2], "RPBE": [2.31, 2.31, -7.7, -3.7, -0.8], "log10_prefactor": 16.7}]}, "the_precursor_alone": {"about": "One dose and purge of the precursor on the clean face at 400 °C, in rev-vdW-DF2's simulation.", "gases_given_off_less_taken_up_per_nm2": {"H2(g)": 32, "C2H2(g)": 11, "Ta(CH3)3Cl2(g)": -9.7, "TaCl5(g)": 3.8, "CH4(g)": 0.25, "C2H4(g)": 0.19, "HCl(g)": 0.12}, "left_on_each_nm2": {"C2*": 3.6, "H*": 0.15}, "doubt": "For its gases to leave at 400 °C, the model's crowding has to weaken their binding: C2H2's by at least 1.2 eV and TaCl5's by at least 1.6 eV. On a real face they may stay, or react in another way.", "one_of_its_routes": "3/5 TaN(s) + Ta(CH3)3Cl2(g) → 3/5 Ta2N(s) + 2/5 TaCl5(g) + 3/2 C2H2(g) + 3 H2(g)", "steps": [{"step": "Ta(CH3)3Cl2(g) → Ta(CH3)3Cl2*", "values": "as above"}, {"step": "Ta(CH3)3Cl2* → Ta(CH3)2Cl2* + CH3*", "values": "as above"}, {"step": "Ta(CH3)2Cl2* → Ta(CH3)Cl2* + CH3*", "values": "as above"}, {"step": "Ta(CH3)Cl2* → Ta(CH3)Cl* + Cl*", "rev-vdW-DF2": [-0.55, 0.18, 9.9, 10.3, 10.6], "r²SCAN+rVV10": [-0.51, 0.26, 9.1, 9.6, 10.0], "optB88-vdW": [-0.51, 0.22, 9.5, 9.9, 10.3], "RPBE": [-0.56, 0.29, 8.8, 9.4, 9.8], "bonds_at_the_saddle": "Ta–Cl 3.21 Å", "log10_prefactor": 11.9}, {"step": "Ta(CH3)Cl* → TaCl* + CH3*", "rev-vdW-DF2": [0.09, 0.63, 6.8, 7.9, 8.7], "r²SCAN+rVV10": [0.06, 0.59, 7.3, 8.3, 9.0], "optB88-vdW": [0.02, 0.6, 7.1, 8.2, 8.9], "RPBE": [-0.03, 0.69, 6.2, 7.4, 8.3], "bonds_at_the_saddle": "Ta–C 3.04 Å", "log10_prefactor": 13.5}, {"step": "TaCl* → Ta* + Cl*", "times": "3/5", "rev-vdW-DF2": [0.49, 0.74, 4.4, 5.8, 6.8], "r²SCAN+rVV10": [0.55, 0.79, 3.9, 5.3, 6.4], "optB88-vdW": [0.49, 0.73, 4.6, 5.9, 6.9], "RPBE": [0.77, 0.92, 2.5, 4.2, 5.4], "bonds_at_the_saddle": "Ta–Cl 3.13 Å", "log10_prefactor": 12.3}, {"step": "TaCl* + Cl* → TaCl2*", "times": "2/5", "rev-vdW-DF2": [0.27, 0.49, 7.2, 8.1, 8.7], "r²SCAN+rVV10": [0.28, 0.47, 7.4, 8.3, 8.9], "optB88-vdW": [0.3, 0.51, 7.0, 7.9, 8.6], "RPBE": [0.3, 0.58, 6.2, 7.3, 8.1], "bonds_at_the_saddle": "Ta–Cl 3.07 Å", "log10_prefactor": 12.4}, {"step": "TaCl2* + Cl* → TaCl3*", "times": "2/5", "rev-vdW-DF2": [0.51, 0.76, 4.4, 5.8, 6.8], "r²SCAN+rVV10": [0.54, 0.82, 3.8, 5.3, 6.4], "optB88-vdW": [0.47, 0.75, 4.5, 5.9, 6.9], "RPBE": [0.56, 0.86, 3.4, 5.0, 6.1], "bonds_at_the_saddle": "Ta–Cl 3.25 Å", "log10_prefactor": 12.5}, {"step": "TaCl3* + Cl* → TaCl4*", "times": "2/5", "rev-vdW-DF2": [0.67, 0.86, 3.0, 4.6, 5.7], "r²SCAN+rVV10": [0.73, 0.95, 2.1, 3.8, 5.0], "optB88-vdW": [0.72, 0.91, 2.5, 4.2, 5.4], "RPBE": [0.79, 0.95, 2.0, 3.8, 5.0], "bonds_at_the_saddle": "Ta–Cl 3.22 Å", "log10_prefactor": 12.2}, {"step": "TaCl4* + Cl* → TaCl5*, with no saddle by assumption", "times": "2/5", "note": "Many starts of TaCl5* fell apart as they relaxed on the learned potential PET-MAD, so the simulation lets it split and rejoin with no saddle, beside any path that has one. DFT didn't test that.", "reaction_energy_eV": {"rev-vdW-DF2": 1.78, "r²SCAN+rVV10": 1.93, "optB88-vdW": 1.76, "RPBE": 1.73}}, {"step": "TaCl5* → TaCl5(g)", "times": "2/5", "rev-vdW-DF2": [4.15, 4.15, -25.9, -18.3, -13.1], "r²SCAN+rVV10": [4.55, 4.55, -30.1, -21.8, -16.1], "optB88-vdW": [4.25, 4.25, -26.9, -19.2, -13.8], "RPBE": [2.21, 2.21, -5.2, -1.3, 1.4], "log10_prefactor": 18.2}, {"step": "CH3* → CH2* + H*", "times": "3", "values": "as above"}, {"step": "CH2* → CH* + H*", "times": "3/2", "values": "as above"}, {"step": "CH2* + CH* → CH2CH*", "times": "3/2", "values": "as above"}, {"step": "CH2CH* → C2H2* + H*", "times": "3/2", "values": "as above"}, {"step": "C2H2* → C2H2(g)", "times": "3/2", "rev-vdW-DF2": [3.64, 3.64, -21.1, -14.5, -9.8], "r²SCAN+rVV10": [3.97, 3.97, -24.6, -17.4, -12.3], "optB88-vdW": [3.6, 3.6, -20.7, -14.1, -9.5], "RPBE": [2.92, 2.92, -13.5, -8.1, -4.4], "log10_prefactor": 17.5}, {"step": "2 H* → H2(g)", "times": "3", "values": "as above"}, {"step": "Ta* → Ta(s)", "times": "3/5", "reaction_energy_eV": {"rev-vdW-DF2": -1.59, "r²SCAN+rVV10": -1.78, "optB88-vdW": -1.56, "RPBE": -1.72}}, {"step": "2 TaN(s) → Ta2N(s) + N*", "times": "3/10", "reaction_energy_eV": {"rev-vdW-DF2": 0.68, "r²SCAN+rVV10": 0.75, "optB88-vdW": 0.69, "RPBE": 0.36}}, {"step": "4/5 Ta(s) + N* → 1/5 Ta4N5(s)", "times": "3/4", "reaction_energy_eV": {"rev-vdW-DF2": -0.67, "r²SCAN+rVV10": -0.7, "optB88-vdW": -0.65, "RPBE": -0.39}}, {"step": "1/3 Ta4N5(s) → 2/3 Ta2N(s) + N*", "times": "9/20", "reaction_energy_eV": {"rev-vdW-DF2": 0.13, "r²SCAN+rVV10": 0.13, "optB88-vdW": 0.16, "RPBE": -0.11}}]}, "by_thermodynamics": {"about": "Each reactant's most favourable overall reaction by itself or with the film, whatever its rate, among the calculated solids and this network's gases, by rev-vdW-DF2's free energy at 300 °C.", "Ta(CH3)3Cl2": {"reaction": "Ta(CH3)3Cl2(g) → 3/5 TaC(s) + 3/20 C(s) + 2/5 TaCl5(g) + 9/4 CH4(g)", "electronic energy, and free energy at 200, 300 and 400 °C with each gas at 1 bar, in eV": {"rev-vdW-DF2": [-2.52, -3.25, -3.4, -3.54], "r²SCAN+rVV10": [-2.43, -3.16, -3.31, -3.45], "optB88-vdW": [-2.39, -3.12, -3.26, -3.4], "RPBE": [-2.28, -3.01, -3.16, -3.29]}, "agreement": "The functionals agree on the sign at 300 °C, where they differ by up to 0.24 eV, or 7% of its mean size."}, "H2": "none", "NH3": {"reaction": "5 TaN(s) + NH3(g) → Ta5N6(s) + 3/2 H2(g)", "electronic energy, and free energy at 200, 300 and 400 °C with each gas at 1 bar, in eV": {"rev-vdW-DF2": [-0.01, -0.57, -0.62, -0.67], "r²SCAN+rVV10": [0.12, -0.44, -0.49, -0.54], "optB88-vdW": [-0.15, -0.71, -0.76, -0.81], "RPBE": [0.42, -0.15, -0.19, -0.25]}, "agreement": "The functionals agree on the sign at 300 °C, where they differ by up to 0.57 eV, or 111% of its mean size."}}, "decomposition_in_the_gas": {"method": "Single points in Gaussian bases in our DFT code, on PBE0-D3(BJ) structures, for the single steps that a search with the learned potential OrbMol-v2 found likeliest. Saddles have transition-state theory's rates, and bonds that break without one a ceiling, from rejoining at every collision. The rates are for 10 Pa of the vapour in 100 Pa of N2, and are forward ones alone, so less is lost where the products rejoin. Surfaces, chains and routes of several steps aren't counted, and can be far faster. Against 5 measured rates of silanes' and aluminium alkyls' eliminations at high pressure, the rates were off by a mean factor of 18.1 in ωB97M-V, 19.8 in PBE0-D3(BJ) and 86.0 in r²SCAN-D4. As free-energy barriers, in ωB97M-V, 8 differences between them of over 0.2 eV (0.68 on average) were 29% off, and 100% had the right sign. So ωB97M-V missed our pass mark (tenfold, with differences under 50% off and 85% right in sign). No transition metal's rate was checked, nor the slowing at low pressure. These rates aren't in the simulation.", "Ta(CH3)3Cl2": {"fastest_at_400_°C": "Ta(CH3)3Cl2 → Ta(CH2)(CH3)Cl2 + CH4", "doubts": ["The total lacks Ta(CH3)3Cl2 → Ta(CH3)Cl2 + C2H6, which has no rate but may be faster."], "log10 of the calculated channels' forward rate per second at 200, 300 and 400 °C": {"ωB97M-V": [-5.2, -1.8, 0.7], "PBE0-D3(BJ)": [-3.7, -0.6, 1.6], "r²SCAN-D4": [-3.6, -0.5, 1.7], "ωB97M(2)": [-4.0, -0.9, 1.4], "CCSD(T)": [-3.5, -0.4, 1.7]}}, "H2": {"fastest_at_400_°C": "H2 → 2 H", "log10 of a ceiling on the calculated channels' forward rate per second at 200, 300 and 400 °C": {"ωB97M-V": [-39.8, -31.6, -25.8], "PBE0-D3(BJ)": [-38.0, -30.1, -24.5], "r²SCAN-D4": [-39.4, -31.3, -25.6], "ωB97M(2)": [-39.8, -31.6, -25.8], "CCSD(T)": [-40.2, -31.9, -26.1]}}, "NH3": {"fastest_at_400_°C": "NH3 → NH2 + H", "log10 of a ceiling on the calculated channels' forward rate per second at 200, 300 and 400 °C": {"ωB97M-V": [-38.2, -29.6, -23.6], "PBE0-D3(BJ)": [-36.8, -28.6, -22.7], "r²SCAN-D4": [-36.3, -28.1, -22.3], "ωB97M(2)": [-38.4, -29.8, -23.8], "CCSD(T)": [-37.9, -29.4, -23.5]}}}}, "simulated_growth": {"about": "Simulated every 25 °C. Growth is the metal's atoms a nm² in the last cycle, and counts from 0.15. It's unlimited, as in chemical vapour deposition, if it's over 30 or if a dose of the precursor by itself still deposits over a quarter as much after 200 to 1,900 s of it, on the shared steps, which lack any traps or routes that this cycle's add. That deposit may then still be changing, by tenfold or more. What one reactant deposits otherwise is named at about that share, and etching is a net loss of the metal. Such rates assume an endless supply of gas. Self-limited growth needn't be saturated, since the cycle may clear the residues that stop a reactant by itself. A window is where growth is self-limited, the metal's share of the deposit is within 9 at.% of the film's, the precursor doesn't go on depositing with its residues, and no foreign solid is named. One is named only if it's favoured at the end of every dose (in unlimited growth, of the precursor's), among the elements and the incomplete set of compounds, nearly all binary, that were calculated. The face also has to hold over one atom a nm² of each of its foreign elements, even if only in whole ligands, so a solid may be favoured within a window too. Of several, the one that gains most for each of its atoms is named, though another may be more stable. Wherever growth passed those tests as self-limited, up to five cycles were also run with the precursor's dose 100 times as long, and likewise with that of any co-reactant with Al or Zn. The precursor's part of a deposit is its metal, and that co-reactant's is all the rest. Unless that part was then under 4.5 atoms a nm², or under 7.5 times the usual growth, whole runs followed with the dose 10 and 100 times as long, and one that swings gives its mean. A rise from one length to the next is steep if each usual dose's length adds over 0.15 atoms a nm², and over a quarter of the usual growth. Growth doesn't count as self-limited where that part passes 45 atoms a nm² (80 for the precursor on a metal, with a co-reactant of Si or B, or with one of Al or Zn where the precursor alone deposits under 0.15) with or after a steep rise, even if it then levels off. Where the hundredfold dose gave under 45, but over 13.5 and over 22.5 times the usual growth, a dose 1,000 times as long was run too, which counts only if its own rise is steep. All those runs start from the clean face, which a longer dose can poison sooner, so a rise can be missed. The amounts are given up to 400 °C, and not for the further runs. All four functionals put every checked deposition from a halide, a carbonyl or RuO4 too far uphill, by about half of its enthalpy's mean size, so a lack of growth, or etching, may be false even where they agree.", "doubt": "On a nitride the model has only some of the states through which a real cycle may run, and the metal has to lose its halogens and organic ligands before it joins the film. That can decide the outcome, so a lack of growth may be false. In rev-vdW-DF2 a deposit of another composition grows at 275 to 300 °C, which doesn't count as the film. At 275 °C the solids gain 1.7 N for each Ta. At 325 °C in rev-vdW-DF2; 450 °C in r²SCAN+rVV10; 450 °C in optB88-vdW; 500 °C in RPBE the deposit has over 1.25 N for each Ta, so it's partly or wholly a higher nitride, though within 9 at.% of TaN. Any metal from the precursor by itself grows at this compound face's rates, though it would soon cover the face, so such growth may be false. The precursor's carbon has no sink in the model's main runs, so any that stays shuts the face, and limits the growth by assumption. A lack of deposition by the precursor alone, or a window's upper end, is therefore no sign that it's stable. In the other limit, if its carbon can also become graphite with no barrier, which may be too easy, the precursor alone first goes on depositing at 300 °C in rev-vdW-DF2. Only bare C atoms and chains become graphite, so any other fragments can jam the face, and delay that by over 100 K. In rev-vdW-DF2 at 375 °C more of the metal goes into Ta5N6 than into TaN. It counts as the film because the whole deposit is within 9 at.% of its composition. Growth counts as self-limited at 450 to 525 °C in rev-vdW-DF2; 525 to 600 °C in r²SCAN+rVV10; 450 to 525 °C in optB88-vdW, but may not be saturated, since at up to 100 K less the deposit rises steeply with a longer dose. In rev-vdW-DF2 at 300 to 400 °C a dose converts or removes nearly all of the main solid in the one layer within reach, so with a deeper reach it might go on. Whether rev-vdW-DF2 has a window rests on which adsorbates are assumed to crowd each other.", "rev-vdW-DF2": {"outcomes": {"50 °C": "no growth of TaN", "75 °C": "no growth of TaN, with solid C favoured", "100 to 250 °C": "no growth of TaN", "275 °C": "self-limited growth, off the film's composition", "300 °C": "self-limited growth, off the film's composition; a dose converts or removes nearly all of the main solid within reach, so the amounts may depend on that assumed depth", "325 to 375 °C": "self-limited growth; a dose converts or removes nearly all of the main solid within reach, so the amounts may depend on that assumed depth", "400 to 425 °C": "growth; a dose converts or removes nearly all of the main solid within reach, so the amounts may depend on that assumed depth; the deposit rises steeply with a longer dose of Ta(CH3)3Cl2, to several layers", "450 to 475 °C": "self-limited growth; a dose converts or removes nearly all of the main solid within reach, so the amounts may depend on that assumed depth; the precursor by itself deposits more if its residues can form Ta2C", "500 °C": "self-limited growth; a dose converts or removes nearly all of the main solid within reach, so the amounts may depend on that assumed depth; the precursor by itself deposits more if its residues can form TaC", "525 to 650 °C": "self-limited growth; a dose converts or removes nearly all of the main solid within reach, so the amounts may depend on that assumed depth"}, "°C": [100, 150, 200, 250, 300, 350, 400], "Ta in a cycle": [0, 0, 0.012, 0.14, 1.2, 2.6, 7.0], "N in a cycle": [0, 0, 0.02, 0.24, 1.9, 3.2, 8.1], "Ta from the precursor alone, with no sink for its carbon": [0, 0, 0, 0, 0.039, 0.46, 0.88], "Ta from the precursor alone, if its residues can form solids, and its carbon graphite, with no barrier": [0, 0, 0, 0, 0.46, 1.5, 7.1], "atoms a nm² in a cycle with longer doses of Ta(CH3)3Cl2": {"350 °C": {"times as long": [1, 10, 100], "Ta": [2.6, 6.4, 30], "N": [3.2, 8.1, 44]}, "375 °C": {"times as long": [1, 10, 100], "Ta": [4.2, 14, 94], "N": [5.0, 16, 140]}, "400 °C": {"times as long": [1, 10, 100], "Ta": [7.0, 30, 240], "N": [8.1, 36, 360]}}, "still_changing_in_the_last_cycle": "50 °C", "C left in broken ligands by its first dose": [5.3, 6.2, 8.6, 9.3, 9.2, 7.9, 7.2], "at_250_°C_where_the_cycles_give_no_growth": {"left_on_each_nm2": {"NH*": 5.4, "H*": 3.7, "TaNCl2*": 2.5, "Cl*": 0.9}, "most_limiting_step": "Cl* + H* → HCl(g), in the dose and purge of Ta(CH3)3Cl2. Its barrier on the bare face is 3.45 eV. Made ten times faster both ways, it raises the growth a few cycles later from 0.14 to 0.85, the most of 37 tried that pile up no residue. Over the last 20 of 200 more cycles the mean growth is 0.95 with that haste, and 0.14 without."}}, "r²SCAN+rVV10": {"outcomes": {"50 to 250 °C": "no growth of TaN", "275 to 325 °C": "self-limited growth, off the film's composition", "350 to 425 °C": "self-limited growth, off the film's composition; a dose converts or removes nearly all of the main solid within reach, so the amounts may depend on that assumed depth", "450 to 500 °C": "growth; a dose converts or removes nearly all of the main solid within reach, so the amounts may depend on that assumed depth; the deposit rises steeply with a longer dose of Ta(CH3)3Cl2, to several layers", "525 to 550 °C": "self-limited growth; a dose converts or removes nearly all of the main solid within reach, so the amounts may depend on that assumed depth; the precursor by itself deposits more if its residues can form Ta2C", "575 to 650 °C": "self-limited growth; a dose converts or removes nearly all of the main solid within reach, so the amounts may depend on that assumed depth"}, "°C": [100, 150, 200, 250, 300, 350, 400], "Ta in a cycle": [0, 0, 0.0075, 0.12, 1.1, 1.5, 3.2], "N in a cycle": [0.033, 0, 0.013, 0.19, 1.8, 2.5, 5.0], "Ta from the precursor alone, with no sink for its carbon": [0.0097, 0, 0, 0, 0, 0.066, 0.45], "Ta from the precursor alone, if its residues can form solids, and its carbon graphite, with no barrier": [0.0097, 0, 0, 0, 0, 0.85, 1.5], "atoms a nm² in a cycle with longer doses of Ta(CH3)3Cl2": {"400 °C": {"times as long": [1, 10, 100], "Ta": [3.2, 7.9, 35], "N": [5.0, 13, 57]}}, "C left in broken ligands by its first dose": [5.2, 5.7, 6.8, 9.1, 9.3, 9.1, 7.8], "at_250_°C_where_the_cycles_give_no_growth": {"left_on_each_nm2": {"NH*": 5.5, "H*": 4.4, "TaNCl2*": 2.8, "Cl*": 0.52}, "most_limiting_step": "Cl* + H* → HCl(g), in the dose and purge of Ta(CH3)3Cl2. Its barrier on the bare face is 3.73 eV. Made ten times faster both ways, it raises the growth a few cycles later from 0.12 to 0.59, the most of 37 tried that pile up no residue. Over the last 20 of 200 more cycles the mean growth is 0.69 with that haste, and 0.12 without."}}, "optB88-vdW": {"outcomes": {"50 to 75 °C": "no growth of TaN", "100 °C": "no growth of TaN, with solid C favoured", "125 to 250 °C": "no growth of TaN", "275 to 325 °C": "self-limited growth, off the film's composition", "350 to 425 °C": "growth, off the film's composition; a dose converts or removes nearly all of the main solid within reach, so the amounts may depend on that assumed depth; the deposit rises steeply with a longer dose of Ta(CH3)3Cl2, to several layers", "450 °C": "self-limited growth; a dose converts or removes nearly all of the main solid within reach, so the amounts may depend on that assumed depth", "475 to 500 °C": "self-limited growth; a dose converts or removes nearly all of the main solid within reach, so the amounts may depend on that assumed depth; the precursor by itself deposits more if its residues can form Ta2C", "525 to 650 °C": "self-limited growth; a dose converts or removes nearly all of the main solid within reach, so the amounts may depend on that assumed depth"}, "°C": [100, 150, 200, 250, 300, 350, 400], "Ta in a cycle": [0, 0, 0.0062, 0.13, 0.82, 1.8, 9.4], "N in a cycle": [0, 0, 0.01, 0.22, 1.4, 3.0, 15], "Ta from the precursor alone, with no sink for its carbon": [0, 0, 0, 0, 0.094, 0.28, 0.26], "Ta from the precursor alone, if its residues can form solids, and its carbon graphite, with no barrier": [0, 0, 0, 0, 1.1, 2.0, 18], "atoms a nm² in a cycle with longer doses of Ta(CH3)3Cl2": {"300 °C": {"times as long": [1, 10, 100], "Ta": [0.82, 2.1, 6.3], "N": [1.4, 3.4, 10]}, "325 °C": {"times as long": [1, 10, 100], "Ta": [1.2, 3.7, 17], "N": [2.0, 6.1, 29]}, "350 °C": {"times as long": [1, 10, 100], "Ta": [1.8, 9.7, 64], "N": [3.0, 16, 110]}, "375 °C": {"times as long": [1, 10, 100], "Ta": [3.9, 24, 180], "N": [6.2, 40, 300]}, "400 °C": {"times as long": [1, 10, 100], "Ta": [9.4, 43, 330], "N": [15, 70, 540]}}, "still_changing_in_the_last_cycle": "50 and 225 °C", "C left in broken ligands by its first dose": [5.4, 6.4, 8.1, 9.3, 8.9, 7.4, 7.2], "at_250_°C_where_the_cycles_give_no_growth": {"left_on_each_nm2": {"NH*": 6.5, "H*": 3.6, "TaNCl2*": 2.3, "Cl*": 1.4}, "most_limiting_step": "Ta(CH3)3Cl2* → Ta(CH2)(CH3)2Cl2* + H*, in the dose and purge of Ta(CH3)3Cl2. Its barrier on the bare face is 0.42 eV. Made ten times faster both ways, it raises the growth a few cycles later from 0.13 to 0.26, the most of 37 tried that pile up no residue. Over the last 20 of 200 more cycles the mean growth is 0.32 with that haste, and 0.13 without."}}, "RPBE": {"outcomes": {"50 to 75 °C": "no growth of TaN, with solid C favoured", "100 °C": "no growth of TaN, with solid TaC favoured", "125 to 325 °C": "no growth of TaN", "350 to 400 °C": "no growth of TaN; a dose converts or removes nearly all of the main solid within reach, so the amounts may depend on that assumed depth", "425 to 475 °C": "self-limited growth, off the film's composition; a dose converts or removes nearly all of the main solid within reach, so the amounts may depend on that assumed depth", "500 to 650 °C": "self-limited growth; a dose converts or removes nearly all of the main solid within reach, so the amounts may depend on that assumed depth"}, "°C": [100, 150, 200, 250, 300, 350, 400], "Ta in a cycle": [0, 0.056, 0.054, 0.052, 0.06, 0.078, 0.12], "N in a cycle": [0.0061, 0.06, 0.11, 0.087, 0.099, 0.13, 0.2], "Ta from the precursor alone, with no sink for its carbon": [0.01, 0, 0, 0, 0, 0.0052, 0.011], "Ta from the precursor alone, if its residues can form solids, and its carbon graphite, with no barrier": [0.01, 0, 0, 0, 0, 0.034, 0.11], "still_changing_in_the_last_cycle": "75 °C", "C left in broken ligands by its first dose": [4.1, 3.0, 2.6, 2.4, 2.3, 2.3, 2.3], "at_400_°C_where_the_cycles_give_no_growth": {"left_on_each_nm2": {"N*": 3.6, "Cl*": 2.9, "CH*": 0.3}, "most_limiting_step": "Cl* + H* → HCl(g), in the dose and purge of Ta(CH3)3Cl2. Its barrier on the bare face is 2.86 eV. Made ten times faster both ways, it raises the growth a few cycles later from 0.12 to 0.26, the most of 40 tried that pile up no residue. Over the last 20 of 200 more cycles the mean growth is 0.27 with that haste, and 0.12 without."}}, "rev-vdW-DF2, if every adsorbate crowds every other": {"50 to 100 °C": "no growth of TaN", "125 °C": "no growth of TaN, with solid C favoured", "150 to 175 °C": "no growth of TaN", "200 °C": "self-limited growth, off the film's composition", "225 to 250 °C": "no growth of TaN", "275 to 325 °C": "self-limited growth, off the film's composition", "350 °C": "self-limited growth, with solid C favoured; a dose converts or removes nearly all of the main solid within reach, so the amounts may depend on that assumed depth", "375 °C": "unlimited growth, with solid C favoured; a dose converts or removes nearly all of the main solid within reach, so the amounts may depend on that assumed depth", "400 to 450 °C": "growth; a dose converts or removes nearly all of the main solid within reach, so the amounts may depend on that assumed depth; the deposit rises steeply with a longer dose of Ta(CH3)3Cl2, to several layers", "475 to 550 °C": "unlimited growth, with solid C favoured; a dose converts or removes nearly all of the main solid within reach, so the amounts may depend on that assumed depth", "575 to 650 °C": "self-limited growth; a dose converts or removes nearly all of the main solid within reach, so the amounts may depend on that assumed depth"}, "rev-vdW-DF2, if a metal atom can join or leave the film with one halogen, as at a kink": {"50 °C": "no growth of TaN, with solid C favoured", "75 to 175 °C": "no growth of TaN", "200 to 250 °C": "self-limited growth, off the film's composition", "275 to 300 °C": "self-limited growth, off the film's composition; a dose converts or removes nearly all of the main solid within reach, so the amounts may depend on that assumed depth", "325 to 350 °C": "self-limited growth; a dose converts or removes nearly all of the main solid within reach, so the amounts may depend on that assumed depth", "375 to 425 °C": "growth; a dose converts or removes nearly all of the main solid within reach, so the amounts may depend on that assumed depth; the deposit rises steeply with a longer dose of Ta(CH3)3Cl2, to several layers", "450 to 475 °C": "self-limited growth; a dose converts or removes nearly all of the main solid within reach, so the amounts may depend on that assumed depth; the precursor by itself deposits more if its residues can form Ta2C", "500 °C": "self-limited growth; a dose converts or removes nearly all of the main solid within reach, so the amounts may depend on that assumed depth; the precursor by itself deposits more if its residues can form TaC", "525 to 650 °C": "self-limited growth; a dose converts or removes nearly all of the main solid within reach, so the amounts may depend on that assumed depth"}}, "one_simulated_cycle": {"about": "Cycle 55 of rev-vdW-DF2's simulation at 375 °C, on each nm². Only the largest amounts are given.", "doses": [{"dose": "Ta(CH3)3Cl2", "gases_given_off_less_taken_up": {"H2(g)": 11, "HCl(g)": 8.4, "Ta(CH3)3Cl2(g)": -4.3, "C2H2(g)": 3.3, "CH4(g)": 0.053, "C2H4(g)": 0.051, "TaCl5(g)": 0.022}, "left_after_its_purge": {"C2*": 3.4, "H*": 0.66, "N*": 0.61, "CH2*": 0.39, "Cl*": 0.17}, "change_in_solids": {"TaN(s)": 10, "Ta5N6(s)": -1.1, "Ta4N5(s)": -0.07, "Ta3N5(s)": -0.026}}, {"dose": "H2", "gases_given_off_less_taken_up": {"H2(g)": -12, "CH4(g)": 5.8, "C2H4(g)": 0.14}, "left_after_its_purge": {"CH*": 1.0, "N*": 0.62, "H*": 0.21, "Cl*": 0.17}, "change_in_solids": {}}, {"dose": "NH3", "gases_given_off_less_taken_up": {"H2(g)": 2000, "NH3(g)": -1300, "N2(g)": 670}, "left_after_its_purge": {"N*": 3.6, "CH*": 0.99, "H*": 0.22, "Cl*": 0.17}, "change_in_solids": {"TaN(s)": -10, "Ta5N6(s)": 1.9, "Ta4N5(s)": 0.12, "Ta3N5(s)": 0.042}}]}, "simulated_window_up_to_400_°C": {"rev-vdW-DF2": "325 to 375 °C", "r²SCAN+rVV10": "none", "optB88-vdW": "none", "RPBE": "none", "agreement": "The functionals disagree on whether there is one.", "rev-vdW-DF2, if every adsorbate crowds every other": "none", "rev-vdW-DF2, if a metal atom can join or leave the film with one halogen, as at a kink": "325 to 350 °C", "what the precursor's own deposition leaves of each window if its carbon can also become graphite with no barrier": {"rev-vdW-DF2": "none"}, "caveat": "Within rev-vdW-DF2's window, a long dose of the precursor by itself favours solid C. It might go on decomposing on that solid, which the model can't show, so a real window may end far lower.", "solids_within_a_cycle": "At 375 °C rev-vdW-DF2 favours solid C after Ta(CH3)3Cl2, by 1.81 eV an atom; and TaC after H2, by 0.26 eV an atom. The model keeps such atoms on top, for another dose to remove, so a real film may be less pure, or that solid.", "self-limited growth, without the window's other conditions": {"rev-vdW-DF2": "275 to 375 °C", "r²SCAN+rVV10": "275 to 400 °C", "optB88-vdW": "275 to 325 °C", "RPBE": "none"}}}